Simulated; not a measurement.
{"formula": "Eu6SeO12", "space_group": "R-3", "property": "Bader charges", "method": {"name": "r²SCAN, with Bader's analysis of the density", "program": "our DFT code", "known_error": "In our tests on over 100 crystals, our DFT code's and VASP's mean charges of an element differed by 0.01 e in the median, and by about 0.3 e at most, in perchlorates, where our DFT code's match a calculation with all the electrons."}, "notes": ["Sites are numbered by element in the order of the structure's list, and are given only where an element's atoms differ by 0.05 e or more.", "A Bader charge is not an oxidation state: in a salt it's usually smaller, and in an alloy it also counts how the atoms share the space.", "Our own script averages the atoms' charges, and gives any maximum of the density on a bond between two like atoms of a non-metal or metalloid to those atoms.", "The remaining notes are on the crystal's structure and ground state.", "r²SCAN puts Eu's filled 4f levels too high, which narrows the gap of a compound of divalent Eu or closes it, and its volume can be 5% too small. It also binds trivalent Eu too weakly, by about 0.6 eV for each Eu atom beyond its usual error, in our test against measurement.", "Beside the open 4f shell of trivalent Ce, Eu or Yb, the gap in r²SCAN usually opens at the 4f levels, and was 4 to 8 times too narrow in our tests on five oxides.", "r²SCAN can choose the wrong magnetic order, or give one to a crystal that really has none."], "caution": "The crystal's structure or ground state is in some doubt; see the notes after the results.", "values": {"mean_charges_e": {"Eu": 2.05, "Se": 2.79, "O": -1.26}, "charges_of_unlike_sites_e": {"O1": -1.3, "O2": -1.22}, "mean_basin_volumes_Å3": {"Eu": 15.3, "Se": 6.8, "O": 13.9}}, "structure": {"cell": {"a": 9.831, "c": 9.522}, "sites": [["Eu", "18f", 0.0488, 0.2573, 0.6515], ["Se", "3a", 0, 0, 0], ["O", "18f", 0.0338, 0.2282, 0.404], ["O", "18f", 0.0448, 0.1745, 0.8946]], "relaxed_in": "r²SCAN", "starting_structure": "a guess, made by putting other elements into another crystal's structure, and relaxing or resizing it with learned potentials"}, "ground_state": {"method": "r²SCAN", "program": "our DFT code", "energy_above_hull_meV_per_atom": 1, "magnetic_order": "ferromagnetic"}, "notes_on_the_results": {"notes": ["The remaining notes are on the crystal's structure and ground state.", "Its Eu has a moment of about 6 μB, which marks it as trivalent, or nearly so. The real trivalent ion has no moment in its ground state, since its orbital moment, which is left out here, cancels its spin. r²SCAN also puts its one empty majority-spin 4f level at or just above the Fermi level, which closes any real gap or makes it far too narrow."]}, "run_times": {"this_property": ["Our DFT code, r²SCAN single point with Bader charges (19 atoms, 192 k-points, spin-polarised): 71 s on 16 vCPUs (Intel Xeon)."]}}